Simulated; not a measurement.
{"formula": "Ti3TaC4", "space_group": "Pm-3m", "property": "Raman spectrum", "method": {"name": "harmonic modes at Γ, from force constants by perturbation theory in r²SCAN", "program": "The DFT code, with our own scripts for the modes and their symmetries", "known_error": "In our tests on 8 metals, half of 23 measured Raman lines were met within 2.1%, but three were 13 to 15% off."}, "notes": ["The k-points can move a metal's low modes far: in our tests a denser mesh raised one by half in one metal, and made a large imaginary one real in another.", "The values leave out spin–orbit coupling."], "values": {"lines_allowed_by_symmetry": 0, "strongest_line_cm-1": null, "strongest_line_percent_of_area": null, "strongest_line_efficiency_1e-9_per_cm_per_sr": 0, "total_efficiency_1e-9_per_cm_per_sr": 0, "lines": [], "optical_modes_by_where_symmetry_allows_them": {"infrared": "5T1u", "neither Raman nor infrared": "2T2u"}}, "structure": {"cell": {"a": 4.366}, "sites": [["Ti", "3c", 0, 0.5, 0.5], ["Ta", "1a", 0, 0, 0], ["C", "1b", 0.5, 0.5, 0.5], ["C", "3d", 0.5, 0, 0]], "relaxed_in": "r²SCAN", "starting_structure": "a calculated one, made by putting other elements into a structure from the Materials Project or the Crystallography Open Database and relaxing it with the learned potential PET-OMat"}, "ground_state": {"method": "r²SCAN", "program": "dft", "energy_above_hull_meV_per_atom": 0, "magnetic_order": "none"}, "notes_on_the_results": {"notes": ["There is no first-order Raman line. Weaker scattering by pairs of phonons isn't calculated.", "A separate calculation of its harmonic spectrum, by frozen waves, found no imaginary mode at its own wavevectors."]}, "run_times": {"this_property": ["r²SCAN DFPT Γ-point phonons with their ground state (8 atoms, 11×11×11 k-mesh): 2.1 min on 16 vCPUs (AMD EPYC)."]}}